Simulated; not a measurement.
{"formula": "YCd", "space_group": "Pm-3m", "property": "vacancy", "of": {"defect": "Cd vacancy", "charge": 0}, "method": {"name": "r²SCAN supercell, relaxed in a fixed cell", "program": "dft", "known_error": "In 25 pure metals the vacancy's energy was 0.3 eV from the measured one on average and up to 1.1 eV off; no alloy or metallic compound was checked, and of magnetic compounds only two oxides, whose O vacancies were 0.3 and 0.9 eV too high."}, "notes": ["It is in a supercell of 54 atoms that repeats every 11.2 Å.", "Its cell was run without spin, so no moment was looked for.", "In the compound the chemical potential of Cd is at most its element's, and wherever it is lower, the vacancy costs less by as much."], "values": {"formation_energy_with_its_atom_put_in_its_element_eV": 1.78, "the_same_with_no_atom_moved_eV": 1.8, "element_as": "hcp Cd (space group P6_3/mmc)", "change_of_net_moment_muB": null}, "structure": {"cell": {"a": 3.737}, "sites": [["Y", "1a", 0, 0, 0], ["Cd", "1b", 0.5, 0.5, 0.5]], "relaxed_in": "r²SCAN", "starting_structure": "a measured one from the Crystallography Open Database"}, "ground_state": {"method": "r²SCAN", "program": "dft", "energy_above_hull_meV_per_atom": 0, "magnetic_order": "none"}, "notes_on_the_results": {"notes": ["Relaxing moves the nearest atoms: 8 Y by 0.04 Å inwards; 6 Cd by 0.04 Å outwards.", "A learned potential (PET-OMat) gave DFT its first guess, and found no other low minimum by pushing the atoms around this vacancy."]}, "run_times": {"this_property": ["The learned potential PET-OMat, relaxations of a supercell with a vacancy (53 atoms, 1 defect position): 24 s on 16 vCPUs (AMD EPYC).", "r²SCAN relaxation in a fixed cell, 2 runs (3×3×3 k-mesh, 3 steps): 21 s (53 atoms) and 24 s (54 atoms) on 16 vCPUs (AMD EPYC).", "r²SCAN single point, 2 runs (2 atoms): 4 s (9×9×9 k-mesh) and 5 s (15×15×15 k-mesh) on 4 vCPUs (AMD EPYC).", "r²SCAN single point, 2 runs (53 atoms): 14 s (3×3×3 k-mesh) and 36 s (5×5×5 k-mesh) on 16 vCPUs (AMD EPYC).", "Together these used 32 vCPU-minutes.", "Its runs, timed or not, include those on the perfect crystal, but not any shared ones behind its element's energy."]}}